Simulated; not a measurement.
{"formula": "CaCl2F2", "space_group": "C2/m", "property": "band gap", "method": {"name": "HSE06, without phonons or spin–orbit coupling, but for the values that name the coupling", "program": "dft"}, "notes": ["HSE06's band edges were sought on its k-mesh, at points where the ground state's bands lie at or near their edges, and where its own levels pointed to a narrower gap. So a place that symmetry doesn't fix is usually taken from those bands, and is only rough.", "Coordinates of k are in the reciprocal axes of the conventional cell."], "structure": {"cell": {"a": 6.397, "b": 3.678, "c": 8.191, "beta": 97.96}, "sites": [["Ca", "2a", 0, 0, 0], ["Cl", "4i", 0.0923, 0, 0.6098], ["F", "4i", 0.3156, 0, 0.8957]], "relaxed_in": "r²SCAN+rVV10", "starting_structure": "a calculated one from the Alexandria database"}, "values": {"band_gap_eV": 4.26, "gap_type": "indirect, but nearly direct", "valence_top_at": "near k = (0.47, 0, 0.13)", "conduction_bottom_at": "zone-boundary point k = (0, 0, 0.5)", "least_direct_gap_eV": 4.27, "least_direct_gap_at": "zone-boundary point k = (0, 0, 0.5)", "band_gap_with_spin_orbit_eV": 4.26}, "ground_state": {"method": "r²SCAN+rVV10", "program": "dft", "energy_above_hull_meV_per_atom": 114, "band_gap_eV": 2.99, "magnetic_order": "none"}, "notes_on_the_results": {"notes": ["Spin–orbit coupling doesn't change the gap in r²SCAN on this structure, and so is taken not to change HSE06's."], "on_the_method": {"known_error": "In our tests on ten ionic halides to which it gave 4 to 6 eV, HSE06 was 1.1 to 2.6 eV narrower than the measured band gap."}}, "run_times": {"this_property": ["HSE06 single point with band energies (5 atoms, 108 k-points, bands at 5 k-points): 13 s on 16 vCPUs (Intel Xeon).", "r²SCAN single point, 2 runs (5 atoms): 6 s (96 k-points) and 12 s (400 k-points) on 4 vCPUs (Intel Xeon).", "r²SCAN single point with band energies, 2 runs (5 atoms, 96 k-points): 7 s (bands at 43 k-points) and 8 s (bands at 173 k-points) on 4 vCPUs (Intel Xeon).", "r²SCAN+SOC single point with band energies (5 atoms, 96 k-points, with a search for the band edges over many further k-points): 7 s on 16 vCPUs (Intel Xeon).", "Together these used 7.5 vCPU-minutes.", "Of these, the runs added for a study of the band edges with spin–orbit coupling (methods run: r²SCAN, r²SCAN+SOC) used 4.1 vCPU-minutes.", "A calculation may also rest on runs that weren't added for it."]}}